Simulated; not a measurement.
{"formula": "CuF2", "space_group": "P2_1/c", "property": "band gap and magnetic moments under pressure", "method": {"name": "r²SCAN, from cells of slightly less and more volume with the shape and atoms relaxed, at 0 K", "program": "dft", "known_error": "In our tests of r²SCAN on nine mostly stiff crystals without moments, the gap's dE/d ln V was on average 1.0 eV from the measured one and its dE/dP 7 meV per GPa, though a soft crystal's error per GPa can be many times that, and those tests say nothing of a magnet's slopes."}, "notes": ["The remaining notes are on the crystal's structure and ground state.", "r²SCAN can choose the wrong magnetic order, or give one to a crystal that really has none."], "caution": "The crystal's structure or ground state is in some doubt; see the notes after the results.", "structure": {"cell": {"a": 3.331, "b": 4.528, "c": 5.304, "beta": 120.6}, "sites": [["Cu", "2a", 0, 0, 0], ["F", "4e", 0.2486, 0.2, 0.791]], "relaxed_in": "r²SCAN", "starting_structure": "a calculated one from the Open Quantum Materials Database"}, "values": {"gap_slope_with_pressure_meV_per_GPa": -35.1, "gap_slope_with_log_volume_eV": 2.82, "least_direct_gap_slope_with_log_volume_eV": 2.46, "log_moment_slope_with_log_volume": 0.05, "hydrostatic_bulk_modulus_GPa": 80.5}, "ground_state": {"method": "r²SCAN", "program": "dft", "energy_above_hull_meV_per_atom": 0, "band_gap_eV": 1.37, "magnetic_order": "antiferromagnetic"}, "notes_on_the_results": {"notes": ["With 2% less and more volume (steps of 0.02 in ln V), and the shape and atoms relaxed, in the same magnetic order, the pressure changes by +1.73 and −1.49 GPa, which is a bulk modulus of 80.5 GPa. Each 1% of volume changes a by 0.41%, b by 0.26% and c by 0.14%, and the angles too.", "The r²SCAN gap changes by −57 meV when squeezed and by +56 meV when stretched, so dE/d ln V is 2.82 eV and dE/dP is −35.1 meV per GPa.", "The least direct gap changes by −49 meV when squeezed and by +49 meV when stretched, so its dE/d ln V is 2.46 eV and its dE/dP is −30.6 meV per GPa.", "The integral of the spin density's size, which is 0.31 μB per atom, changes by −0.12% when squeezed and by +0.09% when stretched, so d ln m/d ln V is 0.05.", "The remaining notes are on the crystal's structure and ground state.", "The crystal's relaxation began in space group P4_2/mnm with 6 atoms in the primitive cell, and didn't keep that symmetry.", "Only estimates put some other structures of this formula higher, so one may still be lower. They rest partly on a stored DFT result in the DFT code's r²SCAN, and partly on a structure that a learned potential relaxed, and DFT didn't.", "Without a U, the gap in r²SCAN of a compound with moments on an open d shell can be several times too narrow."]}, "run_times": {"this_property": ["r²SCAN relaxation in a fixed cell, 9 runs (12 atoms, 294 k-points, spin-polarised): from 11 s (1 step) to 24 s (4 steps) on 16 vCPUs (AMD EPYC), summing to 2.8 min.", "r²SCAN single point with band energies, 3 runs (12 atoms, 294 k-points, bands at 87 k-points, spin-polarised): 13 to 16 s each on 16 vCPUs, summing to 43 s.", "Together these used 57 vCPU-minutes."]}}